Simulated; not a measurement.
{"formula": "Au2Ga13", "space_group": "P-1", "property": "plasma frequency and Fermi velocity", "method": {"name": "r²SCAN", "program": "The DFT code and BoltzTraP2 26.3.1", "known_error": "In our tests on 28 metals, its plasma frequencies missed the measured ones by 13% in the median and were mostly too high, most of all in the magnets Fe and FeSn, at 1.7 and 2.6 times the measured."}, "notes": ["BoltzTraP2 interpolated the bands from 8912 irreducible k-points. The sums over the Fermi surface are at 300 K, without spin–orbit coupling. The plasma frequency is Drude's, unscreened. All electrons are taken to have one mean free path λ, which isn't calculated. Correlations that make electrons heavier are left out."], "caution": "Some of these results are doubtful; see the notes after them.", "values": {"plasma_frequency_eV": 5.92, "rms_fermi_velocity_1e5_m_per_s": 8.46, "resistivity_times_mean_free_path_1e-16_ohm_m2": 12.7, "lowest_plasma_frequency_eV": 4.94, "highest_plasma_frequency_eV": 6.65, "resistivity_times_mean_free_path_along_best_axis_1e-16_ohm_m2": 10.5, "resistivity_times_mean_free_path_along_worst_axis_1e-16_ohm_m2": 16.9}, "structure": {"cell": {"a": 6.122, "b": 6.167, "c": 8.65, "alpha": 58.58, "beta": 85.39, "gamma": 81.36}, "sites": [["Au", "2i", 0.2059, 0.8173, 0.3648], ["Ga", "1a", 0, 0, 0], ["Ga", "2i", 0.0817, 0.4407, 0.6901], ["Ga", "2i", 0.1191, 0.313, 0.1566], ["Ga", "2i", 0.2079, 0.07, 0.5469], ["Ga", "2i", 0.3392, 0.6387, 0.885], ["Ga", "2i", 0.4352, 0.0718, 0.8389], ["Ga", "2i", 0.4681, 0.4232, 0.372]], "relaxed_in": "r²SCAN", "starting_structure": "a calculated one from the Alexandria database"}, "ground_state": {"method": "r²SCAN", "program": "dft", "energy_above_hull_meV_per_atom": 103, "magnetic_order": "none"}, "notes_on_the_results": {"notes": ["The plasma frequency is 6.65 eV at 10° from [101], 6.04 at 28° from [11−1] and 4.94 at 12° from [1−10], with a root mean square of 5.92. On their own k-mesh, these sums have 0.34 states per eV and atom at the Fermi level.", "The resistivity times λ is 10.5 × 10⁻¹⁶ Ω m² at 9° from [101], 12.2 at 26° from [11−1] and 16.9 at 12° from [1−10], with a harmonic mean of 12.7.", "These figures aren't quite converged: between the two densest k-meshes that were used, the lowest, the middle and the highest plasma frequency differ by 0.13, 0.17 and 0.25 eV, and their root mean square by 3%.", "The remaining notes are on the crystal's structure and ground state.", "The crystal's relaxation moved far from the starting structure."]}, "run_times": {"this_property": ["r²SCAN single point with band energies, 16 runs (15 atoms, 160 k-points): from 25 s (bands at 141 k-points) to 3.4 min (bands at 1,485 k-points) on 16 vCPUs, summing to 22 min.", "BoltzTraP2, band interpolation and Boltzmann transport, 4 runs (15 atoms, 8 bands): from 8 s (141 irreducible k-points) to 52 s (3,140 irreducible k-points) on 4 vCPUs (Intel Xeon), summing to 83 s.", "BoltzTraP2, band interpolation and Boltzmann transport (15 atoms, 8 bands, 8,912 irreducible k-points): 3.1 min on 32 vCPUs (Intel Xeon).", "Together these used 7.7 vCPU-hours."]}}